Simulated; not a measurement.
{"formula": "MgIn2Se2S2", "space_group": "R-3m", "property": "band gap", "method": {"name": "HSE06, without phonons or spin–orbit coupling, but for the values that name the coupling", "program": "dft", "known_error": "In our tests on 150 semiconductors to which it gave 1 to 4 eV, HSE06 missed the measured gap by 0.3 eV on average, and was up to about 1 eV too narrow in ionic ones."}, "notes": ["Coordinates of k are in the reciprocal axes of the conventional cell."], "values": {"band_gap_eV": 2.13, "gap_type": "direct", "valence_top_at": "Γ", "conduction_bottom_at": "Γ", "least_direct_gap_eV": 2.13, "band_gap_with_spin_orbit_eV": 2.09}, "structure": {"cell": {"a": 3.986, "c": 38.939}, "sites": [["Mg", "3a", 0, 0, 0], ["In", "6c", 0, 0, 0.2397], ["Se", "6c", 0, 0, 0.1259], ["S", "6c", 0, 0, 0.3009]], "relaxed_in": "r²SCAN+rVV10", "starting_structure": "a calculated one, made by putting other elements into a structure from the Materials Project or the Crystallography Open Database and relaxing it with the learned potential PET-OMat"}, "ground_state": {"method": "r²SCAN+rVV10", "program": "dft", "energy_above_hull_meV_per_atom": 9, "band_gap_eV": 1.61, "magnetic_order": "none"}, "notes_on_the_results": {"notes": ["The valence bands are as high at a point near k = (0, 0.1, 0.4), to within 0.01 eV.", "The gap with spin–orbit coupling is HSE06's, less the 0.04 eV that the coupling takes from the gap in r²SCAN on this structure."]}, "run_times": {"this_property": ["HSE06 single point with band energies (7 atoms, 64 k-points, bands at 3 k-points): 16 s on 16 vCPUs (AMD EPYC).", "r²SCAN single point, 2 runs (7 atoms): 5 s (64 k-points) and 9 s (256 k-points) on 4 vCPUs (AMD EPYC).", "r²SCAN single point with band energies, 3 runs (7 atoms, 64 k-points): from 6 s (bands at 11 k-points) to 7 s (bands at 14 k-points) on 4 vCPUs (AMD EPYC), summing to 20 s.", "r²SCAN+SOC single point with band energies (7 atoms, 64 k-points, with a search for the band edges over many further k-points): 6 s on 16 vCPUs (AMD EPYC).", "Together these used 8.1 vCPU-minutes.", "Of these, the runs added for a study of the band edges with spin–orbit coupling (methods run: r²SCAN, r²SCAN+SOC) used 3.9 vCPU-minutes.", "A calculation may also rest on runs that weren't added for it."]}}